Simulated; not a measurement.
{"formula": "CsAuPuTe3", "space_group": "P2_1/m", "property": "magnetic ordering temperature, exchange couplings and magnons", "method": {"name": "r²SCAN+rVV10 fit to collinear orders' energies, with a classical Monte Carlo", "program": "The DFT code and UppASD 6.0.2", "known_error": "Our tests had too few crystals with such spins to give its error."}, "notes": ["The couplings are from the energies of collinear orders, with the relaxed crystal held. 12 runs were made, in cells of up to 48 atoms. The k-meshes have 12 to 24 points.", "The Curie–Weiss temperature is much rougher than an ordering temperature, and can have the wrong sign where couplings compete.", "With the same couplings, quantum spins S would have mean-field and Curie–Weiss temperatures (S + 1)/S times as large as these classical ones.", "The remaining notes are on the crystal's structure and ground state.", "A partly filled 5f shell has several states in r²SCAN, and a calculation can end in one that is up to 0.1 eV per atom above the lowest, with another gap and another ranking of the magnetic orders. An order of the 5f electrons can distort a crystal far more here than it really does: in our tests it strained a cubic one by 3.5%.", "Spin–orbit coupling, which is left out, splits the 5f bands of plutonium, and may change the band gap markedly.", "Without spin–orbit coupling, a narrow gap in r²SCAN+rVV10 of a compound of Sb, Te, Hg or Tl can be too wide as well as too narrow.", "r²SCAN+rVV10 can choose the wrong magnetic order, or give one to a crystal that really has none."], "caution": "Some of these results are doubtful; see the notes after them.", "values": {"neel_temperature_K": null}, "structure": {"cell": {"a": 4.446, "b": 11.437, "c": 8.548, "beta": 104.63}, "sites": [["Cs", "2e", 0.2385, 0.25, 0.5004], ["Au", "2e", 0.5033, 0.25, 0.081], ["Pu", "2a", 0, 0, 0], ["Te", "2e", 0.9169, 0.25, 0.8743], ["Te", "4f", 0.3795, 0.5457, 0.7495]], "relaxed_in": "r²SCAN+rVV10", "starting_structure": "a calculated one from the Alexandria database"}, "ground_state": {"method": "r²SCAN+rVV10", "program": "dft", "energy_above_hull_meV_per_atom": 0, "magnetic_order": "antiferromagnetic"}, "notes_on_the_results": {"notes": ["The fit is too poor for any of the figures below to be given as a value. Such a misfit comes from couplings of more than two spins, from orbitals that are filled differently in different orders, or from longer couplings than could be fitted.", "They are fitted to E = −Σ J e·e over pairs of unit vectors, so a positive J favours parallel spins. There are 6 couplings, out to 8.9 Å, which take in those of longer bonds. Of the couplings, 5 are too small to tell from none, and taken as none. The fit misses the energies by 18 meV per spin, where those energies span 53 meV per spin. The spins are Pu 4.0 μB, by the orders' net moments. Spin–orbit coupling is left out, and the functional describes the f moments of Pu badly, so what follows may be far from the truth.", "The chief couplings in meV, each with the first atom's number of such neighbours and how their spins lie: Pu–Pu −6.31 (2 at 8.58 Å, opposed).", "All of one atom's couplings add up to: Pu +12.6 meV. In such a sum each counts as positive where it favours this order. In the model, parallel spins lie 13 meV per spin above this order, with the structure held.", "In the model this order is stable against every small turn, so no spiral, canting or other order lies lower.", "In a classical Monte Carlo (UppASD) it orders at 1.2 K, against 49 K in mean field. Its couplings of over a twentieth of the strongest join the spins only into chains. The Monte Carlo's figure then rests on what little holds the order together, and on the shape of the sample that was simulated, so it isn't given as a value. Whether and where the real crystal orders would also depend on quantum fluctuations and on the anisotropy, which is left out. The Curie–Weiss temperature is −49 K for these classical spins.", "Magnons, by UppASD's linear spin-wave theory without anisotropy: their band is 6.3 meV wide, and long waves travel at 8.1 km/s in the fastest direction. The long waves' speed in the slowest direction couldn't be settled. But the long waves depend too much on distant couplings for that to be given as a value.", "The remaining notes are on the crystal's structure and ground state.", "The crystal's relaxation began in space group Cmcm with 12 atoms in the primitive cell, and didn't keep that symmetry.", "The ground state's moments on plutonium are the spins alone, without the orbital moments that spin–orbit coupling brings. The real moments on plutonium, and their order, may be quite different, or they may vanish."]}, "run_times": {"this_property": ["r²SCAN+rVV10 single point, 9 runs (spin-polarised): from 4.0 min (24 atoms, 24 k-points) to 20 min (48 atoms, 16 k-points) on 16 vCPUs (Intel Xeon), summing to 91 min.", "r²SCAN+rVV10 single point, 3 runs (48 atoms, spin-polarised): from 30 min (12 k-points) to 33 min (16 k-points) on 32 vCPUs, summing to 95 min.", "r²SCAN+rVV10 single point, with its SCF unconverged, 2 runs (48 atoms, spin-polarised): 19 min (16 k-points) and 23 min (12 k-points) on 16 vCPUs (Intel Xeon).", "UppASD, classical Heisenberg Monte Carlo temperature scan with the model's ground state and spin waves (4 spins and 4 couplings per cell, supercells of some thousands of spins): 21 s on 16 vCPUs (AMD EPYC).", "Together these used 86 vCPU-hours."]}}